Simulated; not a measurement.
{"formula": "YHfPd6", "space_group": "P4/mmm", "property": "relaxed structure and formation energy", "method": {"name": "r²SCAN", "program": "dft", "known_error": "On alloys and other crystals with few anions or none in our tests, it missed measured formation enthalpies by 0.05 eV per atom and volumes by 1.5% on average. Its competing phases and elements may have used any of our builds. Put on one zero, their energies agreed within 0.13 meV per atom in nine of ten, but about one magnetic run in fifty ended in another state."}, "notes": ["A learned potential took the relaxation's first steps, and DFT finished it. No distortion of lower symmetry was looked for, except any that an order of spins or orbitals brings, so the crystal may be unstable against one.", "The values with spin–orbit coupling rest on a further run, with no atom moved. All the others leave it out.", "The hull is built from a list of measured and predicted phases of these elements, in the same method. Most of those were relaxed by a learned potential and then loosely by DFT, which in a few left the potential's cell as it was.", "In our tests the cohesive energies of 22 transition metals missed by 0.4 eV per atom on average, and a compound carries its elements' errors in proportion.", "The states at the Fermi level are averaged over about 0.1 eV.", "A label such as Pd1 counts that element's sites, in the structure's order.", "The formation energy is relative to hcp Y (ferromagnetic in r²SCAN, unlike the real metal; the moments lower that metal by about 40 meV per Y atom), hcp Hf and fcc Pd (ferromagnetic in r²SCAN, unlike the real metal; the moments lower that metal by about 10 meV per Pd atom).", "Our list of phases has no other structure of this formula, so none was compared."], "structure": {"cell": {"a": 4.034, "c": 8.082}, "sites": [["Y", "1a", 0, 0, 0], ["Hf", "1b", 0, 0, 0.5], ["Pd", "1c", 0.5, 0.5, 0], ["Pd", "1d", 0.5, 0.5, 0.5], ["Pd", "4i", 0, 0.5, 0.2612]], "relaxed_in": "r²SCAN", "before_relaxation": {"source": "a calculated one, made by putting other elements into a structure from the Materials Project or the Crystallography Open Database and relaxing it with the learned potential PET-OMat", "space_group": "P4/mmm", "cell": {"a": 4.064, "c": 8.13}, "sites": [["Y", "1a", 0, 0, 0], ["Hf", "1b", 0, 0, 0.5], ["Pd", "1c", 0.5, 0.5, 0], ["Pd", "1d", 0.5, 0.5, 0.5], ["Pd", "4i", 0, 0.5, 0.2609]]}}, "values": {"formation_energy_eV_per_atom": -0.899, "energy_above_hull_meV_per_atom": 0, "cohesive_energy_eV_per_atom": 5.28, "band_gap_eV": 0.0, "states_at_fermi_level_per_eV_per_atom": 0.2, "unenhanced_sommerfeld_coefficient_mJ_per_K2_per_mol_of_atoms": 0.47, "density_g_per_cm3": 11.44, "volume_Å3_per_atom": 16.44, "magnetic_order": "none", "formation_energy_with_spin_orbit_eV_per_atom": -0.896, "band_gap_with_spin_orbit_eV": 0.0, "states_at_fermi_level_with_spin_orbit_per_eV_per_atom": 0.2, "dimensions_of_bonding": 3, "is_polar": false, "nearest_neighbours_Å": {"Hf–Pd": 2.79, "Pd–Pd": 2.79, "Y–Pd": 2.85}, "neighbours": {"Y": "12 Pd (4 at 2.85 and 8 at 2.92 Å) [cuboctahedron]", "Hf": "12 Pd (8 at 2.79 and 4 at 2.85 Å) [cuboctahedron]", "Pd1": "4 Y at 2.85 Å and 8 Pd at 2.92 Å [cuboctahedron]", "Pd2": "8 Pd at 2.79 Å and 4 Hf at 2.85 Å [cuboctahedron]", "Pd3": "2 Hf at 2.79 Å, 8 Pd (2 at 2.79, 4 at 2.85 and 2 at 2.92 Å) and 2 Y at 2.92 Å [cuboctahedron]"}, "lowest_mixture_of_other_formulas": [{"formula": "Y2HfPd9", "space_group": "P4/mmm", "share_of_atoms": 0.5, "formation_energy_eV_per_atom": -0.892, "structure_is_from": "Alexandria"}, {"formula": "YHf2Pd9", "space_group": "P4/mmm", "share_of_atoms": 0.5, "formation_energy_eV_per_atom": -0.899, "structure_is_from": "Alexandria"}], "energy_above_that_mixture_meV_per_atom": -4}, "notes_on_the_results": {"notes": ["The relaxed crystal is itself among the listed phases, one built by analogy with a form of YZrPd₆.", "No lower state came from starting with parallel spins."]}, "run_times": {"relaxation_and_ground_state": ["The learned potential PET-MAD, first guess at the structure, which DFT may not use (8 atoms): 17 s on 4 vCPUs (AMD EPYC).", "r²SCAN single point, 5 runs (8 atoms): from 8 s (216 k-points, light settings) to 18 s (648 k-points) on 4 vCPUs (AMD EPYC), summing to 61 s.", "r²SCAN relaxation (8 atoms, 294 k-points, 4 steps): 15 s on 4 vCPUs (AMD EPYC).", "r²SCAN relaxation (8 atoms, 648 k-points, 4 steps): 10 s on 16 vCPUs (AMD EPYC).", "r²SCAN single point with band energies (8 atoms, 384 k-points, bands at 160 k-points): 24 s on 4 vCPUs (AMD EPYC).", "r²SCAN single point with density of states (8 atoms, 144 k-points, 1,152-point k-mesh for the density of states): 15 s on 4 vCPUs (AMD EPYC).", "r²SCAN+SOC single point with density of states (8 atoms, 144 k-points, 1,152-point k-mesh for the density of states): 18 s on 16 vCPUs (AMD EPYC).", "Together these used 16 vCPU-minutes."]}}